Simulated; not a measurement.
{"formula": "Rb2Na(O2)4", "space_group": "C2/m", "property": "band gap", "method": {"name": "HSE06, without phonons or spin–orbit coupling", "program": "dft", "known_error": "In our tests HSE06 and r²SCAN disagreed on which magnets are half-metals, as on Co₂MnSi and Co₂FeSi, and we have no test of one spin's gap against measurement."}, "notes": ["HSE06 exaggerates a metal's splitting of the spins, and can make a half-metal of one that really has no such gap, or no moments.", "The calculation keeps the crystal's symmetry, so it could miss a gap that needs orbitals or charges to order, or atoms to pair.", "The remaining notes are on the crystal's structure and ground state.", "The crystal's structure is within 0.1 Å of space group Immm.", "r²SCAN can give a metal moments that are too large, or that the real one lacks, and can choose the wrong order."], "caution": "The crystal's structure or ground state is in some doubt; see the notes after the results.", "values": {"band_gap_eV": 0.0, "gap_of_one_spin_eV": 5.43, "sizes_of_the_largest_moments_within_atomic_spheres_μB": {"O": 0.46}}, "structure": {"cell": {"a": 18.295, "b": 4.653, "c": 4.594, "beta": 104.62}, "sites": [["Rb", "4i", 0.3603, 0, 0.3579], ["Na", "2a", 0, 0, 0], ["O", "4i", 0.0376, 0, 0.5384], ["O", "4i", 0.4627, 0, 0.9582], ["O", "8j", 0.193, 0.1372, 0.2012]], "relaxed_in": "r²SCAN", "starting_structure": "a calculated one from the Alexandria database"}, "ground_state": {"method": "r²SCAN", "program": "dft", "energy_above_hull_meV_per_atom": 0, "band_gap_eV": 0.0, "magnetic_order": "ferromagnetic", "kind_of_order_is_decided_in_this_method": false}, "notes_on_the_results": {"notes": ["It is a half-metal in HSE06: the majority spin has a gap of 5.43 eV, with the Fermi level about 0.6 eV above the gap's lower edge.", "In r²SCAN it is a half-metal too.", "The remaining notes are on the crystal's structure and ground state.", "The crystal's relaxation moved far from the starting structure.", "The magnetic order is undecided, since the lowest states are too close to rank with confidence.", "The crystal's O₂ or O₃ groups have unpaired electrons, which r²SCAN spreads into a band. The superoxides of K, Rb and Cs are really insulators (Kováčik et al., 2012, arXiv:1206.1423), and this crystal may well be one too."]}, "run_times": {"this_property": ["HSE06 single point with band energies (11 atoms, 72 k-points, bands at 6 k-points, spin-polarised): 48 s on 16 vCPUs (Intel Xeon)."]}}